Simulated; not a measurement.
{"material": "amorphous Zn₇₆Ga₂₄ oxide", "nominal_atomic_percent": {"Ga": 11.32, "O": 52.83, "Zn": 35.85}, "how_its_cells_were_made": "The learned potential PET-MAD-S 1.6 cooled 6 melts of about 102 atoms (starting temperature 2900 to 3300 K) at 63 to 73 K/ps, with its pressure corrected to DFT's, to 45% of their starting temperature, and then to 300 K in a few ps. VASP, in r²SCAN+rVV10 without spin, then relaxed each glass's atoms and volume at 0 K. Springs kept the hot anions from pairing. So fast a quench leaves more disorder than a real glass has, and the composition may really crystallise or unmix.", "cell": "Number 4 of 6. One cell's values scatter about the glass's.", "atoms_in_the_cell": {"Ga": 12, "O": 54, "Zn": 36}, "structure": {"method": "A learned potential's quench, last relaxed in r²SCAN+rVV10 by our DFT code.", "cubic_cell_side_angstrom": 10.562, "positions_angstrom": {"Ga": [[5.07, 8.03, 8.77], [0.09, 4.63, 7.04], [0.46, 1.36, 7.37], [1.07, 10.12, 4.8], [8.55, 3.37, 8.62], [7.65, 4.35, 5.75], [5.77, 0.65, 8.66], [8.07, 6.74, 7.75], [6.71, 7.82, 2.67], [7.72, 8.52, 10.4], [0.12, 4.57, 2.72], [0.09, 9.13, 9.74]], "O": [[9.48, 7.98, 8.62], [1.82, 4.45, 3.5], [0.62, 1.32, 5.45], [10.48, 4.63, 0.87], [7.61, 4.05, 1.61], [2.86, 9.72, 5.21], [7.79, 8.33, 6.44], [3.9, 7.25, 9.97], [5.83, 6.31, 1.98], [10.45, 6.33, 3.27], [10.27, 1.57, 0.61], [5.55, 0.24, 6.62], [7.39, 5.72, 4.39], [1.72, 3.9, 6.45], [2.2, 2.07, 1.92], [1.65, 10.1, 10.46], [4.58, 9.8, 9.22], [6.78, 7.48, 9.11], [8.4, 6.93, 0.68], [2.92, 5.19, 0.71], [10.15, 0.1, 8.4], [4.87, 3.15, 2.42], [6.59, 3.14, 4.75], [5.48, 1.27, 0.1], [5.66, 8.25, 4.22], [0.67, 7.67, 0.35], [0.76, 10.08, 3.0], [9.99, 2.87, 3.09], [9.21, 9.52, 0.34], [4.74, 7.84, 6.96], [10.3, 2.97, 8.06], [4.28, 5.36, 4.8], [8.43, 8.18, 3.33], [3.94, 4.75, 7.88], [4.82, 2.19, 8.19], [1.85, 6.83, 5.81], [7.36, 10.31, 8.95], [5.71, 4.28, 10.03], [9.45, 3.9, 5.63], [8.48, 5.19, 9.0], [7.99, 2.42, 10.05], [8.35, 0.63, 5.36], [2.78, 7.64, 2.67], [2.3, 1.02, 7.57], [6.47, 8.93, 1.17], [7.36, 3.01, 7.26], [9.62, 6.23, 6.58], [3.51, 2.03, 4.71], [10.43, 9.06, 5.64], [3.8, 10.15, 2.21], [1.76, 8.49, 8.17], [0.85, 5.56, 8.74], [6.75, 5.6, 6.92], [2.43, 2.85, 9.7]], "Zn": [[9.19, 3.11, 1.02], [3.81, 1.4, 2.8], [4.11, 5.32, 9.71], [1.96, 9.19, 1.65], [5.81, 4.06, 7.98], [9.37, 2.15, 4.8], [0.29, 7.7, 6.98], [2.7, 10.12, 8.81], [7.11, 5.5, 0.28], [5.73, 6.47, 5.4], [2.91, 8.26, 6.53], [6.06, 9.06, 6.02], [0.39, 1.29, 2.41], [4.71, 3.54, 4.47], [8.69, 9.41, 4.78], [9.1, 6.62, 4.65], [1.74, 2.92, 4.76], [5.02, 10.08, 0.75], [3.07, 5.41, 6.31], [2.93, 2.99, 7.78], [9.79, 7.71, 1.89], [3.92, 8.89, 3.7], [9.88, 6.17, 10.07], [4.29, 2.66, 10.08], [8.65, 9.67, 7.57], [1.98, 7.04, 9.52], [3.05, 3.84, 2.05], [1.86, 6.45, 3.91], [1.38, 4.36, 10.21], [6.42, 2.77, 0.86], [1.56, 1.46, 0.12], [3.99, 6.67, 1.51], [3.71, 0.75, 6.15], [6.5, 4.66, 3.01], [8.86, 0.7, 10.06], [6.77, 1.58, 5.92]]}}, "density": {"method": "The volume that VASP's r²SCAN+rVV10 gave after the learned potential's quench.", "known_error": "It was 4% from the measured density (root mean square) in 45 oxide glasses and dense films.", "g_per_cm3": 5.71}, "thermal_conductivity": {"method": "Calculated by the harmonic theory of Allen and Feldman, in r²SCAN+rVV10 without spin, by our plane-wave PAW DFT code. That relaxed the cell's atoms again at its volume, to 0.003 eV/Å, and found its force constants by perturbation theory, at 500 eV and Γ. They were interpolated to 4×4×4 wavevectors, with the long-ranged forces of the Born charges. A mode's diffusivity sums its couplings to the others by the heat flux, and we gave that sum's delta function a Gaussian's standard deviation of 0.96 meV, which is four spacings of the lower half of the modes. The modes have Bose–Einstein statistics, and the structure is frozen at every temperature. Anharmonicity, the long free paths of sound waves, any electrons' heat and a film's interfaces are left out.", "known_error": "It usually reads low, and it failed its check on films. For about 55 bulk oxide glasses at room temperature, it gave a median 0.8 of the measured value, and 0.65 to 1.1 for eight in ten. About a quarter of those were measured as diffusivities, which we multiplied by our own heat capacities. For 19 oxide and nitride films the median was 0.8 too, but that range was 0.5 to 1.6, and it predicted the changes between one laboratory's films no better than assuming none. In–Zn and In–Ga–Zn oxides read 0.45 to 0.75, and no oxide of Hf or Zr could be checked. Other temperatures are nearly unchecked, and the cold values can be much lower still, as Si₃N₄'s was at 100 K.", "cautions": ["Some of these results are doubtful; see the notes after them."], "at_300_k_w_per_m_k": 0.877, "along_x_y_and_z_at_300_k_w_per_m_k": [0.903, 0.945, 0.782], "by_temperature_w_per_m_k": {"100 K": 0.514, "150 K": 0.664, "200 K": 0.764, "250 K": 0.831, "300 K": 0.877, "400 K": 0.931, "500 K": 0.961, "600 K": 0.978}, "notes_on_the_results": {"cautions": ["In this cell, the Bragg reflections are near or over our limit for a glass, so there may be some crystalline order."]}}, "dielectric_response": {"method": "Perturbation theory in r²SCAN+rVV10 by our DFT code, on a shifted 2×2×2 mesh, with the ions' part from the harmonic modes at Γ. One soft mode can dominate that part in a cell.", "known_error": "These weren't themselves checked against measurements. In 356 oxide cells both constants were a median 2% above those of a method in VASP, whose static constant erred by about 25% against measured oxides. That one was 1.6 to 1.8 times too high for five of nine films with much La or Zr, and only 0.4 to 0.6 of the four highest measured constants, those of Nb₂O₅, SrTa₂O₆, LaLuO₃ and a bismuth borate.", "electronic_dielectric_constant": 4.16, "static_dielectric_constant": 14.7, "mean_born_charges_e": {"Ga": 2.98, "O": -2.08, "Zn": 2.12}}, "run_times": ["r²SCAN+rVV10 relaxation, perturbation theory with a field and Allen–Feldman sums in our DFT code (102 atoms): 830 s on 16 vCPUs (AMD EPYC)."]}